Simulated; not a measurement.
{"formula": "Rb2TiF6", "space_group": "P6_3mc", "property": "spin–orbit splittings at the band edges", "method": {"name": "r²SCAN with spin–orbit coupling", "program": "dft", "known_error": "In our tests on 11 semiconductors with no atom heavier than tellurium, r²SCAN's split-off energies were typically 5% under the measured ones (in Carrier and Wei, arXiv:cond-mat/0403409), while its gaps are usually too narrow, and its spin splittings have had only one test against measurement (Sakano et al., arXiv:1205.3005)."}, "notes": ["The bands, and so the gap, were made self-consistent with spin–orbit coupling, with no atom moved.", "Coordinates of k are in the reciprocal axes of the conventional cell.", "The remaining notes are on the crystal's structure and ground state.", "The gap of a halide in r²SCAN is typically 25 to 35% too narrow, by our tests."], "values": {"r²SCAN_gap_without_the_coupling_eV": 5.59, "r²SCAN_gap_with_the_coupling_eV": 5.58, "valence_top_at": "near k = (0.08, 0, 0)", "conduction_bottom_at": "near k = (0.5, 0, 0.33)", "valence_spin_splitting_meV": 4, "valence_spin_splitting_coefficient_α_eV_Å": "under 0.05", "conduction_spin_splitting_meV": 0}, "structure": {"cell": {"a": 5.999, "c": 9.617}, "sites": [["Rb", "2a", 0, 0, 0], ["Rb", "2b", "1/3", "2/3", 0.2256], ["Ti", "2b", "1/3", "2/3", 0.8399], ["F", "6c", 0.1818, 0.8182, 0.7347], ["F", "6c", 0.4787, 0.5213, 0.9556]], "relaxed_in": "r²SCAN", "starting_structure": "a calculated one from the Materials Cloud three-dimensional crystals database, as copied in the data set Massive Atomic Diversity"}, "ground_state": {"method": "r²SCAN", "program": "dft", "energy_above_hull_meV_per_atom": 8, "magnetic_order": "none"}, "notes_on_the_results": {"notes": ["Without the coupling, neither edge is a threefold level that lies clear of the other bands, so no split-off energy is given.", "Spins at the valence edge: the band's two branches lie 3.8 meV apart. The edge lies 0.101 Å⁻¹ from Γ, where time reversal makes them meet, and under 1 meV higher than the band there. Near Γ they have no splitting that is linear in k, or one with a coefficient under 0.05 eV Å.", "Spins at the conduction edge: the band's two branches lie within 1 meV of each other. The edge lies 0.109 Å⁻¹ from L, where time reversal makes them meet, and 1.0 meV lower than the band there. That is more than the splitting, so the edge has been moved by something else, and no linear coefficient describes it.", "The remaining notes are on the crystal's structure and ground state.", "The crystal lies 8 meV per atom above another structure of this formula, one built by analogy with a form of Rb₂HfF₆, in space group P-3m1."]}, "run_times": {"this_property": ["r²SCAN+SOC single point with band energies (18 atoms, 48 k-points, with a search for the band edges over many further k-points): 36 s on 16 vCPUs (AMD EPYC)."]}}